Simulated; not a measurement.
{"formula": "CaAg7F12", "space_group": "Immm", "property": "Bader charges", "method": {"name": "r²SCAN, with Bader's analysis of the density", "program": "our DFT code", "known_error": "In our tests on over 100 crystals, our DFT code's and VASP's mean charges of an element differed by 0.01 e in the median, and by about 0.3 e at most, in perchlorates, where our DFT code's match a calculation with all the electrons."}, "notes": ["Sites are numbered by element in the order of the structure's list, and are given only where an element's atoms differ by 0.05 e or more.", "A Bader charge is not an oxidation state: in a salt it's usually smaller, and in an alloy it also counts how the atoms share the space.", "Our own script averages the atoms' charges, and gives any maximum of the density on a bond between two like atoms of a non-metal or metalloid to those atoms.", "Electrons between the atoms, as in an electride, count as an atom's unless the density has a maximum there.", "The remaining notes are on the crystal's structure and ground state.", "Without a U, r²SCAN can turn an insulating oxide or halide with moments into a metal.", "r²SCAN can give a metal moments that are too large, or that the real one lacks, and can choose the wrong order."], "structure": {"cell": {"a": 7.724, "b": 8.01, "c": 9.863}, "sites": [["Ag", "2a", 0, 0, 0], ["Ag", "2b", 0, 0.5, 0.5], ["Ag", "2c", 0.5, 0.5, 0], ["Ag", "8k", 0.25, 0.25, 0.25], ["Ca", "2d", 0.5, 0, 0.5], ["F", "8l", 0, 0.3013, 0.162], ["F", "8m", 0.2518, 0, 0.1516], ["F", "8n", 0.2927, 0.3348, 0]], "relaxed_in": "r²SCAN", "starting_structure": "a calculated one from the Alexandria database"}, "values": {"mean_charges_e": {"Ag": 0.98, "Ca": 1.71, "F": -0.71}, "charges_of_unlike_sites_e": {"Ag1": 0.82, "Ag2": 0.81, "Ag3": 1.13, "Ag4": 1.02}, "mean_basin_volumes_Å3": {"Ag": 18.8, "Ca": 12.0, "F": 13.5}}, "ground_state": {"method": "r²SCAN", "program": "our DFT code", "energy_above_hull_meV_per_atom": 63, "magnetic_order": "ferromagnetic"}, "notes_on_the_results": {"notes": ["The remaining notes are on the crystal's structure and ground state.", "The crystal's relaxation began in space group Im-3 with 20 atoms in the primitive cell, and didn't keep that symmetry.", "The ground state's Fermi level lies about 0.5 eV below a gap of about 1.1 eV, with 6 holes between them for every 40 atoms."]}, "run_times": {"this_property": ["Our DFT code, r²SCAN single point with Bader charges (40 atoms, 256 k-points, spin-polarised): 6.1 min on 16 vCPUs (Intel Xeon)."]}}